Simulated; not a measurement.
{"formula": "LiMg2RuH7", "space_group": "P6_3/mmc", "property": "point defect", "of": {"defect": "Sc on Mg's site"}, "method": {"name": "r²SCAN supercell at one k-point, searched from several starting structures in PBEsol, corrected for its size, and set against HSE06's band edges", "program": "VASP 6.6.1, with our DFT code for the band edges and the permittivity, and pydefect 0.10.1 for the correction"}, "notes": ["Charges from +1 to −3 were calculated, in a supercell of 88 atoms whose images lie 9.4 Å apart. There, at one mean-value k-point, away from Γ, VASP relaxed 23 defect structures with PBEsol, and then, with r²SCAN, the best at each charge that the defect held. A relaxation stops, often at its first step in the second functional, once it is predicted to gain under 4 meV more in the first or 8 meV in the second, and that gain is counted. One that runs out of steps may have up to 50 meV left. The size correction (after Kumagai and Oba) uses a static permittivity of 6 to 22 by axis.", "Each charge's spin was chosen at a k-point that splits degenerate levels, and in PBEsol unless another came close there, so a higher one may be the true one. Only the nearest neighbours are listed, so longer bonds may be left out. In such a compound of Ru, HSE06's gap may be too wide as well as too narrow, and the levels' depths err with it. The edges' error also passes into the formation energies of charged states, and of those with a shallow or localised carrier.", "The remaining notes are on the crystal's structure and ground state.", "The gap in r²SCAN is typically 20 to 30% too narrow, by our tests."], "caution": "Some of these results are doubtful; see the notes after them.", "structure": {"cell": {"a": 4.676, "c": 10.605}, "sites": [["Li", "2b", 0, 0, 0.25], ["Mg", "4f", "1/3", "2/3", 0.0755], ["Ru", "2a", 0, 0, 0], ["H", "2c", "1/3", "2/3", 0.25], ["H", "12k", 0.1658, 0.3316, 0.5951]], "relaxed_in": "r²SCAN", "starting_structure": "a measured one, of the deuterated compound, from the Crystallography Open Database"}, "values": {"host_band_gap_eV": 4.54, "stable_charges": null, "transition_levels": [{"charges": "+1/0", "above_valence_band_eV": null, "below_conduction_band_eV": null}, {"charges": "0/-1", "above_valence_band_eV": null, "below_conduction_band_eV": null}], "formation_energy_with_fermi_level_at_valence_band_top_eV": {"+1": -2.55, "0": null, "-1": 5.35}, "formation_energy_with_fermi_level_in_mid_gap_eV": -0.28, "growth_for_these_energies": {"chemical_potentials_from_elements_at_0_K_eV": {"Sc": -1.37, "Mg": -0.12}, "in_equilibrium_with": ["solid LiH from the Materials Project", "solid ScH₂ from the Materials Project", "solid Li₄RuH₆ from the Materials Project", "solid Mg₂RuH₄ from the Materials Project"]}, "unpaired_electrons": {"+1": 0, "0": 1, "-1": null}}, "ground_state": {"method": "r²SCAN", "program": "our DFT code", "energy_above_hull_meV_per_atom": 0, "magnetic_order": "none"}, "notes_on_the_results": {"notes": ["Aligned by the mean electrostatic potential, HSE06's valence-band top lies 0.70 eV below r²SCAN's, and its conduction-band bottom 0.34 eV above r²SCAN's, whose gap is 3.51 eV with the supercell's settings. Unless it is said below, a deep level stays put while those edges move, so its depth changes by that edge's shift.", "The charges' crossing (+1/−1) lies 3.95 eV above the valence-band top.", "At a charge of +1, it has 10 H at 1.90 to 2.31 Å, where Mg had 10 H at 1.85 to 2.35 Å. At a charge of −1, with two unpaired electrons and 46% of the atoms' spin on one Sc, it has 7 H at 1.90 to 2.30 Å, where Mg had 7 H at 1.85 to 2.35 Å. At a charge of 0 the defect has the localised electron. 65% of its orbital is on one Sc, with 25% in all on three Ru nearby. The Sc's 10 bonds to H, of 1.90 to 2.31 Å, change by between −0.07 and +0.14 Å.", "By these energies the crystal can't form from H₂ at 1000 K and 1 bar (−0.71 eV for H), so the growth that needs the least of that gas is taken, whether or not it is the best.", "The following capture's numbers are only for information, and aren't settled, since the energy of one of its two charges isn't. At a charge of 0 the defect can capture a hole from the valence-band top, which frees 3.45 eV. The atoms then move, by 1.4 amu^½ Å in mass-weighted distance, and give 0.67 eV to phonons, so the emission peaks at 2.78 eV. Of that relaxation, 0.41 eV is the correction for the cell's size, mostly for the ions' polarisation beyond it. The motion and its forces are only those within the cell. By the forces that set off that motion, the phonons' mean energy is 85 meV, and so the Huang–Rhys factor is 7.8. That makes the band 0.56 eV wide at half its height in the cold, and 0.58 eV at 300 K. The two states' parabolas cross 2.9 eV up, which is the classical barrier to capture without light. Any error in HSE06's gap passes into these energies.", "Where Sc has a partly filled d or f shell, its levels are less sure, since r²SCAN misplaces such a shell. The spin isn't settled, since with no unpaired electrons the charge of −1 lies only about 0.04 eV higher than with two.", "At a charge of 0 the electron settles deeply on Sc, whose empty d levels r²SCAN may put far too low, so that charge's energy and levels aren't settled.", "These numbers aren't settled, and are only for information. The charges that came out stable are +1, 0 and −1. With the Fermi level at the valence-band top, the formation energy came out at 0.90 eV at a charge of 0. A localised carrier's energy is from an orbital of the distorted cell without it, and moves with its band edge from r²SCAN to HSE06. Counted from the valence-band top, the runs put the level (+1/0) at 3.45 eV and the level (0/−1) at 4.45 eV.", "With the Fermi level less than 2.55 eV above the valence-band top its energy is below zero, so it would form until it had pushed the Fermi level back."], "on_the_method": {"known_error": "Twenty donors' levels were 0.15 eV from measured ones on average, but the seven deeper than 0.1 eV were 0.4 off and the worst 1.4; formation energies were 0.5 eV off for Schottky and Frenkel pairs, nearly all in halides, and a like calculation of neutral oxygen vacancies was 0.8 eV off."}}, "run_times": {"this_property": ["Our DFT code, r²SCAN single point (22 atoms, 75 k-points): 7 s on 4 vCPUs (Intel Xeon).", "Our DFT code, HSE06 single point with band energies (22 atoms, 32 k-points, bands at 1 k-point): 15 s on 16 vCPUs (Intel Xeon).", "Our DFT code, r²SCAN single point with band energies (22 atoms, 108 k-points, bands at 4 k-points): 9 s on 4 vCPUs (Intel Xeon).", "Our DFT code, r²SCAN DFPT Γ-point phonons, permittivity and Born charges with their ground state (22 atoms, 75 k-points, further k-points of its own for the field's response): 27 s on 16 vCPUs (AMD EPYC).", "pydefect, finite-size charge corrections, 30 runs: 2 to 5 s each on 4 vCPUs (AMD EPYC), summing to 1.7 min.", "Its runs, timed or not, include those on the perfect crystal, and any on an element, but not those behind its hull of competing phases."]}}